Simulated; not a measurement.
{"formula": "LaBi5O9", "space_group": "Cm", "property": "electric field gradients and quadrupole couplings", "method": {"name": "r²SCAN+rVV10", "program": "dft", "known_error": "In our tests on 74 crystals, 83 quadrupole couplings of various elements lay typically 10% from the measured ones, and within 25% four times in five, though small ones can be far off."}, "notes": ["The gradients are for atoms at rest. Vzz is the tensor's principal value of largest size. A coupling is the size of eQVzz/h, for the isotope's tabulated quadrupole moment Q (Stone, IAEA, INDC(NDS)-0833, 2021, and for Bi arXiv:2503.19488). A site's number counts its element's sites in the structure's order. The gradients are calculated with harder PAW data than usual, which can change the gradients at elements other than Bi by about a tenth.", "Spin–orbit coupling is left out, which can move the gradients at and beside Bi. In our tests it moved some heavy elements' by next to nothing, and Bi's in Bi₂Se₃ by over half.", "The remaining notes are on the crystal's structure and ground state.", "The gap in r²SCAN+rVV10 is typically 20 to 30% too narrow, by our tests."], "values": {"sites": {"La": {"Vzz_1e21_V_per_m2": -2.78, "asymmetry": 0.66, "isotope": "139La", "quadrupole_coupling_size_MHz": 13.8, "highest_NQR_line_MHz": 2.83}, "Bi1": {"Vzz_1e21_V_per_m2": -32.9, "asymmetry": 0.63, "Vzz_axis": "at 20° to its shortest bond (to O)", "isotope": "209Bi", "quadrupole_coupling_size_MHz": 336, "highest_NQR_line_MHz": 54.2}, "Bi2": {"Vzz_1e21_V_per_m2": -52.9, "asymmetry": 0.09, "Vzz_axis": "along a (towards a neighbouring O)", "isotope": "209Bi", "quadrupole_coupling_size_MHz": 539, "highest_NQR_line_MHz": 89.8}, "Bi3": {"Vzz_1e21_V_per_m2": 10.3, "asymmetry": 0.69, "Vzz_axis": "at 86° to its shortest bond (to O)", "isotope": "209Bi", "quadrupole_coupling_size_MHz": 105, "highest_NQR_line_MHz": 16.8}, "Bi4": {"Vzz_1e21_V_per_m2": -32.7, "asymmetry": 0.05, "Vzz_axis": "at 13° to its shortest bond (to O)", "isotope": "209Bi", "quadrupole_coupling_size_MHz": 334, "highest_NQR_line_MHz": 55.7}, "Bi5": {"Vzz_1e21_V_per_m2": -61.9, "asymmetry": 0.06, "Vzz_axis": "towards a neighbouring O", "isotope": "209Bi", "quadrupole_coupling_size_MHz": 632, "highest_NQR_line_MHz": 105}, "O1": {"Vzz_1e21_V_per_m2": 4.51, "asymmetry": 0.8, "isotope": "17O", "quadrupole_coupling_size_MHz": 2.79, "highest_NQR_line_MHz": 0.764}, "O2": {"Vzz_1e21_V_per_m2": -4.43, "asymmetry": 0.59, "isotope": "17O", "quadrupole_coupling_size_MHz": 2.74, "highest_NQR_line_MHz": 0.776}, "O3": {"Vzz_1e21_V_per_m2": 1.27, "asymmetry": 0.29, "isotope": "17O", "quadrupole_coupling_size_MHz": 0.786, "highest_NQR_line_MHz": 0.232}, "O4": {"Vzz_1e21_V_per_m2": -6.5, "asymmetry": 0.09, "isotope": "17O", "quadrupole_coupling_size_MHz": 4.02, "highest_NQR_line_MHz": 1.21}, "O5": {"Vzz_1e21_V_per_m2": 6.81, "asymmetry": 0.45, "isotope": "17O", "quadrupole_coupling_size_MHz": 4.21, "highest_NQR_line_MHz": 1.22}, "O6": {"Vzz_1e21_V_per_m2": 5.54, "asymmetry": 0.74, "isotope": "17O", "quadrupole_coupling_size_MHz": 3.43, "highest_NQR_line_MHz": 0.946}, "O7": {"Vzz_1e21_V_per_m2": -3.7, "asymmetry": 0.06, "isotope": "17O", "quadrupole_coupling_size_MHz": 2.29, "highest_NQR_line_MHz": 0.687}, "O8": {"Vzz_1e21_V_per_m2": -7.97, "asymmetry": 0.02, "isotope": "17O", "quadrupole_coupling_size_MHz": 4.93, "highest_NQR_line_MHz": 1.48}, "O9": {"Vzz_1e21_V_per_m2": 6.11, "asymmetry": 0.6, "isotope": "17O", "quadrupole_coupling_size_MHz": 3.78, "highest_NQR_line_MHz": 1.07}}}, "structure": {"cell": {"a": 18.381, "b": 3.945, "c": 6.868, "beta": 98.83}, "sites": [["La", "2a", 0, 0, 0], ["Bi", "2a", 0.1603, 0, 0.4191], ["Bi", "2a", 0.3268, 0, 0.0875], ["Bi", "2a", 0.494, 0, 0.5027], ["Bi", "2a", 0.6639, 0, 0.8799], ["Bi", "2a", 0.8231, 0, 0.6035], ["O", "2a", 0.0418, 0, 0.3732], ["O", "2a", 0.133, 0, 0.0575], ["O", "2a", 0.2248, 0, 0.7384], ["O", "2a", 0.3374, 0, 0.4284], ["O", "2a", 0.4417, 0, 0.1295], ["O", "2a", 0.5451, 0, 0.8274], ["O", "2a", 0.6304, 0, 0.541], ["O", "2a", 0.8439, 0, 0.9406], ["O", "2a", 0.9374, 0, 0.6509]], "relaxed_in": "r²SCAN+rVV10", "starting_structure": "a calculated one from the Alexandria database"}, "ground_state": {"method": "r²SCAN+rVV10", "program": "dft", "energy_above_hull_meV_per_atom": 76, "magnetic_order": "none"}, "notes_on_the_results": {"notes": ["By Löwdin's projections, Bi1's p orbital along the axis of Vzz holds 0.67 electrons, and the two across it 0.57 each on average; Bi2's p orbital along the axis of Vzz holds 0.66 electrons, and the two across it 0.56 each on average; Bi5's p orbital along the axis of Vzz holds 0.66 electrons, and the two across it 0.56 each on average. These counts move charge from anions to cations, so they compare only between sites with like neighbours, and to about 0.03 electron. In our tests an imbalance of under 0.2 electron followed the gradient poorly."]}, "run_times": {"this_property": ["r²SCAN+rVV10 single point with electric field gradients (15 atoms, 160 k-points, 800 eV cutoff): 37 s on 16 vCPUs (AMD EPYC).", "r²SCAN+rVV10 single point (15 atoms, 160 k-points): 21 s on 16 vCPUs (AMD EPYC).", "Together these used 15 vCPU-minutes."]}}